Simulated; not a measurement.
{"formula": "TiRuZn4", "space_group": "F-43m", "property": "refractive index and optical absorption", "method": {"name": "r²SCAN with spin–orbit coupling, by independent particles, with the shift that would give HSE06's gap without the coupling, and without excitons, local fields or phonons", "program": "dft"}, "notes": ["Optical spectrum by independent particles, in the DFT code with r²SCAN and spin–orbit coupling, on the structure that r²SCAN relaxed, without excitons, local fields or phonons. Each transition is smeared by 0.1 eV, which limits how well an onset is placed.", "The remaining notes are on the crystal's structure and ground state.", "In an intermetallic compound, boride, carbide or silicide of a transition metal, the gap in r²SCAN can be too wide as well as too narrow."], "caution": "Some of these results are doubtful; see the notes after them.", "structure": {"cell": {"a": 6.878}, "sites": [["Ti", "4a", 0, 0, 0], ["Ru", "4c", 0.25, 0.25, 0.25], ["Zn", "16e", 0.6248, 0.6248, 0.6248]], "relaxed_in": "r²SCAN", "starting_structure": "a calculated one from the Alexandria database"}, "values": {"refractive_index_at_589_nm": null, "onset_of_direct_absorption_at_1_per_μm_eV": null}, "ground_state": {"method": "r²SCAN", "program": "dft", "energy_above_hull_meV_per_atom": 10, "magnetic_order": "none"}, "notes_on_the_results": {"notes": ["Since the unshifted direct gap with the coupling is so narrow, none of the figures in these notes is given as a value.", "Every transition is moved up by 0.16 eV, which without the coupling would make the least direct gap 0.26 eV, as in HSE06. The coupling narrows r²SCAN's least direct gap by 0.03 eV, to 0.08 eV, which the shift makes 0.23 eV. The band gap is taken as 0.23 eV too, since the change in r²SCAN's would leave the one in HSE06 at 0.24 eV, above that direct gap.", "Averaged over polarisations, absorption reaches 1 per μm (10⁴ cm⁻¹) at 0.26 eV, which is 0.03 eV above the band gap of 0.23 eV, and 10 per μm at 0.78 eV. At 589 nm (2.10 eV) it is 96 per μm.", "Up to 7 eV, the mean ε₂, smoothed by 0.1 eV, has peaks of 49 at 2.0 eV and 14 at 5.6 eV.", "With the ions held, the mean permittivity is 39.70 in the static limit, for a long-wave index of 6.30. At 589 nm the refractive index is 5.22. That photon's energy lies above the direct gap, so the index there is the real part of a complex one, and can change fast with the wavelength. The index doesn't rise from 656 nm to 486, where it is 6.45 and 3.96, so it has no Abbe number.", "Sunlight (AM1.5G) offers 69.0 mA/cm² above the band gap of 0.23 eV, of which a film 500 nm thick on a mirror, with no reflection at its front, absorbs 68.7. With only the radiative loss of a perfect absorber with that gap, the film's efficiency would be 2.4%.", "Without the coupling, by the same functional and shift, absorption would reach 1 per μm at 0.27 eV, which is 0.01 eV above its band gap of 0.26 eV; at 589 nm the absorption would be 99 per μm and the index 5.20; the film's efficiency would be 3.6%.", "The shift exceeds the unshifted direct gap with the coupling, so the strength of the absorption near the edge is uncertain. With the coupling the unshifted direct gap is under 0.15 eV. In this sum one k-point at so narrow a gap stands for its whole cell of the mesh, or is missed, so the absorption near the edge and the permittivity can be out several times over."], "on_the_method": {"known_error": "Our tests don't cover a spectrum that fails its checks."}}, "run_times": {"this_property": ["r²SCAN single point (6 atoms, 5×5×5 k-mesh): 5 s on 4 vCPUs (AMD EPYC).", "HSE06 single point with band energies, 2 runs (6 atoms, 6×6×6 k-mesh): 14 s (bands at 3 k-points) and 17 s (bands at 2 k-points) on 16 vCPUs.", "r²SCAN+SOC single point with band energies (6 atoms, 6×6×6 k-mesh, with a search for the band edges over many further k-points): 7 s on 16 vCPUs (Intel Xeon).", "r²SCAN+SOC ground state and band symmetries (6 atoms, 6×6×6 k-mesh): 14 s on 16 vCPUs (AMD EPYC).", "r²SCAN+SOC single point with independent-particle optics (6 atoms, 7×7×7 k-mesh, 35×35×35 k-mesh for the optics, 134 bands): 3.8 min on 16 vCPUs (AMD EPYC).", "r²SCAN single point with independent-particle optics (6 atoms, 7×7×7 k-mesh, 35×35×35 k-mesh for the optics, 67 bands): 40 s on 16 vCPUs (AMD EPYC).", "r²SCAN single point with independent-particle optics (6 atoms, 7×7×7 k-mesh, 67 bands, k·p interpolation between the k-points): 23 s on 4 vCPUs (AMD EPYC).", "Together these used 87 vCPU-minutes."]}}